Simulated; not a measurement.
{"formula": "Cs4Cl3F", "space_group": "Cmmm", "property": "spin–orbit splittings at the band edges", "method": {"name": "r²SCAN with spin–orbit coupling", "program": "dft", "known_error": "In our tests on 11 semiconductors with no atom heavier than tellurium, r²SCAN's split-off energies were typically 5% under the measured ones (in Carrier and Wei, arXiv:cond-mat/0403409), while its gaps are usually too narrow, and its spin splittings have had only one test against measurement (Sakano et al., arXiv:1205.3005)."}, "notes": ["The bands, and so the gap, were made self-consistent with spin–orbit coupling, with no atom moved.", "The crystal has an inversion, which with time reversal keeps every level twofold, so no band's spins are split.", "The remaining notes are on the crystal's structure and ground state.", "The gap of a halide in r²SCAN+rVV10 is typically 25 to 35% too narrow, by our tests."], "caution": "Some of these results are doubtful; see the notes after them.", "values": {"r²SCAN_gap_without_the_coupling_eV": 5.45, "r²SCAN_gap_with_the_coupling_eV": 5.43, "valence_top_at": "Γ", "conduction_bottom_at": "Γ", "valence_spin_splitting_meV": 0, "valence_spin_splitting_coefficient_α_eV_Å": 0, "conduction_spin_splitting_meV": 0, "conduction_spin_splitting_coefficient_α_eV_Å": 0}, "structure": {"cell": {"a": 9.477, "b": 13.373, "c": 4.729}, "sites": [["Cs", "4g", 0.2253, 0, 0], ["Cs", "4j", 0, 0.2299, 0.5], ["Cl", "2c", 0.5, 0, 0.5], ["Cl", "4e", 0.25, 0.25, 0], ["F", "2d", 0, 0, 0.5]], "relaxed_in": "r²SCAN+rVV10", "starting_structure": "a calculated one from the Alexandria database"}, "ground_state": {"method": "r²SCAN+rVV10", "program": "dft", "energy_above_hull_meV_per_atom": 66, "magnetic_order": "none"}, "notes_on_the_results": {"notes": ["Without the coupling, the valence edge at Γ has three levels within 137 meV. With it, the second pair of levels there lies 95 meV lower than the first, and the third 179 meV lower. The closest fit to one threefold level has a split-off energy of 95 meV. That doesn't count as a value, since without the coupling another level lies only 143 meV beyond them, and may be among those pairs.", "Without the coupling, the conduction edge isn't a threefold level that lies clear of the other bands, so it gets no split-off energy.", "The remaining notes are on the crystal's structure and ground state.", "Another structure of this formula, one from Alexandria in space group P2/c, lies 6 meV per atom below the crystal."]}, "run_times": {"this_property": ["r²SCAN single point, 2 runs (8 atoms): 9 s (32 k-points) and 11 s (120 k-points) on 4 vCPUs (Intel Xeon).", "r²SCAN single point with band energies, 2 runs (8 atoms, 32 k-points): 14 s (bands at 15 k-points) and 26 s (bands at 64 k-points) on 4 vCPUs (Intel Xeon).", "r²SCAN+SOC single point with band energies (8 atoms, 32 k-points, with a search for the band edges over many further k-points): 7 s on 16 vCPUs (AMD EPYC).", "Together these used 5.9 vCPU-minutes."]}}